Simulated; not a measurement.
{"formula": "TiO2", "space_group": "Pnma", "property": "orbital make-up of the electronic states", "method": {"name": "r²SCAN, with Löwdin's projections of the states", "program": "our DFT code", "known_error": "In our tests on 61 crystals, our DFT code and VASP agreed within 0.05 eV on a centre and 1 point on a share nine times in ten, but another choice of orbitals often changes a share by 10 to 60% of itself, and typically moves a centre by 0.1 eV, or by 0.3 for an early metal's d and 0.7 for a metal's p."}, "notes": ["Our DFT code projects the states on free atoms' orbitals, made orthogonal by Löwdin's method, and our own script averages over energy, so counts and shares are approximate.", "A shell's centre is the mean energy of the middle 80% of its filled states, over all its element's atoms, and its marks are the means around their 10% and 90% points. Its count includes its share of the bonds, so a formally empty shell has one too.", "What a shell has below the lowest energy that is counted, as in the 2s bands of N, O and F, is left out, so its count can be short.", "Energies are from the valence-band top, and states are counted down to −12 eV. A shell may have gaps between its marks, so its centre is a mean and needn't be a level. Weight in a distant band can pull a mark far out, and the centre too.", "The shares of the highest filled and the lowest empty state are means over any states that are degenerate with them. Those within 0.3 eV can differ, since a flatter band nearby can outweigh that state.", "The rest of the states lies in shells that aren't named, such as most elements' outer s, or in no orbital, as between the atoms. Most metals' empty p shells aren't projected on, so their neighbours' counts and shares take in part of that weight.", "The remaining notes are on the crystal's structure and ground state.", "A crystal with this formula and space group has been made, but this one began from another, predicted structure, and needn't have the same arrangement of atoms.", "In a wide-gap oxide of Ti, V, Nb, Ta, Mo or W, the gap in r²SCAN is typically 0 to 15% below the measured edge of absorption, by our tests."], "caution": "The crystal's structure or ground state is in some doubt; see the notes after the results.", "values": {"filled_shells": {"Ti 3d": {"electrons_per_atom": 2.0, "centre_eV": -2.74, "lower_mark_eV": -3.8, "upper_mark_eV": -1.2}, "O 2p": {"electrons_per_atom": 4.9, "centre_eV": -1.96, "lower_mark_eV": -3.6, "upper_mark_eV": -0.4}}, "shares_within_0.3_eV_of_the_valence_band_top_percent": {"O 2p": 96, "Ti 3d": 3, "the rest": 1}, "shares_within_0.3_eV_of_the_conduction_band_bottom_percent": {"Ti 3d": 95, "O 2p": 4, "the rest": 1}, "shares_of_the_highest_filled_state_percent": {"O 2p": 98, "Ti 3d": 1, "the rest": 1}, "shares_of_the_lowest_empty_state_percent": {"Ti 3d": 99}}, "structure": {"cell": {"a": 5.857, "b": 3.723, "c": 9.036}, "sites": [["Ti", "4c", 0.0061, 0.25, 0.1356], ["O", "4c", 0.5359, 0.25, 0.5829], ["O", "4c", 0.2736, 0.25, 0.2265]], "relaxed_in": "r²SCAN", "starting_structure": "a calculated one from the Open Quantum Materials Database"}, "ground_state": {"method": "r²SCAN", "program": "our DFT code", "energy_above_hull_meV_per_atom": 67, "magnetic_order": "none"}, "notes_on_the_results": {"notes": ["The remaining notes are on the crystal's structure and ground state.", "The crystal's relaxation moved far from the starting structure.", "The crystal lies 67 meV per atom above another structure of this formula, a measured one (COD 7206075) in space group I4_1/amd."]}, "run_times": {"this_property": ["Our DFT code, r²SCAN single point with density of states (12 atoms, 105 k-points, 900-point k-mesh for the density of states): 12 s on 16 vCPUs (AMD EPYC)."]}}